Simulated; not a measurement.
{"formula": "V2GeC", "space_group": "P6_3/mmc", "property": "the optical frequencies, with the atoms that move in each", "method": {"name": "lattice dynamics at Γ, starting from the crystal as relaxed in MS2", "program": "VASP 6.6.1", "run_in": "MS2", "as_run": ["VASP calculated the vibrations at Γ from displacements in MS2, for the relaxed crystal."], "in_general": "The harmonic frequencies at the zone centre of the primitive cell are calculated in the ground state's own method and magnetic order, for a metal or an insulator. They leave out the longitudinal shift, anharmonicity and the rest of the zone, so they can't show that a crystal is stable. Against 15 or more crystals' measurements, r²SCAN's and HSE06's highest frequency was typically 2 or 3% off, more if soft. Our DFT code gives the force constants, or VASP the forces on displaced atoms, from which our own scripts take them. The scripts impose the crystal's symmetry and the acoustic sum rule, and find the modes."}, "notes": ["VASP calculated the vibrations at Γ from displacements in MS2, for the relaxed crystal."], "values": {"lowest_optical_vibration_at_Γ_in_cm⁻¹": 123, "highest_vibration_at_Γ_without_the_longitudinal_shift_in_cm⁻¹": 679}, "structure": {"cell": {"a": 2.99, "c": 11.969}, "sites": [["V", "4f", "1/3", "2/3", 0.5894], ["Ge", "2c", "1/3", "2/3", 0.25], ["C", "2a", 0, 0, 0]], "relaxed_in": "MS2", "starting_structure": "a calculated one from the Materials Project"}, "notes_on_the_results": {"notes": ["Optical vibrations at Γ in cm⁻¹, each with the element that has the largest share of its kinetic energy: 123 (×2, 96% Ge), 128 (×2, 90% V), 167 (91% V), 168 (×2, 61% Ge), 199 (88% Ge), 268 (×2, 96% V), 272 (×2, 100% V), 293 (61% Ge), 324 (100% V), 355 (88% V), 646 (91% C), 647 (90% C), 677 (×2, 90% C), 679 (×2, 90% C).", "Each element's frequency in cm⁻¹, if one of its atoms moved in every primitive cell, all in step, with the other atoms held, as a root mean square over sites and directions: V 269, Ge 170 and C 636. That leaves out the forces between an atom and its own copies, the nearest 3.0 Å away, so an atom that moved alone could be far faster. The root mean square of all the frequencies at Γ, with the three acoustic ones as zero, is 380 cm⁻¹."]}, "run_times": {"this_calculation": ["VASP, MS2 forces in one displaced cell for Γ phonons, 8 runs (8 atoms, 1,445 k-points): 7.8 to 22 min each on 16 vCPUs (AMD EPYC), summing to 1.9 h."]}}